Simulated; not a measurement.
{"formula": "PdGeF6", "space_group": "P-31c", "property": "orbital make-up of the electronic states", "method": {"name": "r²SCAN, with Löwdin's projections of the states", "program": "our DFT code", "known_error": "In our tests on 61 crystals, our DFT code and VASP agreed within 0.05 eV on a centre and 1 point on a share nine times in ten, but another choice of orbitals often changes a share by 10 to 60% of itself, and typically moves a centre by 0.1 eV, or by 0.3 for an early metal's d and 0.7 for a metal's p."}, "notes": ["Our DFT code projects the states on free atoms' orbitals, made orthogonal by Löwdin's method, and our own script averages over energy, so counts and shares are approximate.", "A shell's centre is the mean energy of the middle 80% of its filled states, over all its element's atoms, and its marks are the means around their 10% and 90% points. Its count includes its share of the bonds, so a formally empty shell has one too.", "What a shell has below the lowest energy that is counted, as in the 2s bands of N, O and F, is left out, so its count can be short.", "Energies are from the valence-band top, and states are counted down to −12 eV, or −17 for Ge 4s. A shell may have gaps between its marks, so its centre is a mean and needn't be a level. Weight in a distant band can pull a mark far out, and the centre too.", "The shares of the highest filled and the lowest empty state are means over any states that are degenerate with them. Those within 0.3 eV can differ, since a flatter band nearby can outweigh that state.", "The rest of the states lies in shells that aren't named, such as most elements' outer s, or in no orbital, as between the atoms. Most metals' empty p shells aren't projected on, so their neighbours' counts and shares take in part of that weight.", "The remaining notes are on the crystal's structure and ground state.", "r²SCAN can choose the wrong magnetic order, or give one to a crystal that really has none."], "caution": "The crystal's structure or ground state is in some doubt; see the notes after the results.", "values": {"filled_shells": {"Pd 4d": {"electrons_per_atom": 8.2, "centre_eV": -1.13, "lower_mark_eV": -4.4, "upper_mark_eV": -0.1}, "Ge 4s": {"electrons_per_atom": 0.5, "centre_eV": -8.28, "lower_mark_eV": -8.4, "upper_mark_eV": -7.4}, "Ge 4p": {"electrons_per_atom": 0.7, "centre_eV": -5.48, "lower_mark_eV": -6.0, "upper_mark_eV": -3.3}, "F 2p": {"electrons_per_atom": 5.6, "centre_eV": -3.37, "lower_mark_eV": -5.9, "upper_mark_eV": -1.7}}, "shares_within_0.3_eV_of_the_valence_band_top_percent": {"Pd 4d": 70, "F 2p": 27, "the rest": 2}, "shares_within_0.3_eV_of_the_conduction_band_bottom_percent": {"Pd 4d": 78, "F 2p": 17, "Ge 4s": 1, "the rest": 4}, "shares_of_the_highest_filled_state_percent": {"Pd 4d": 64, "F 2p": 33, "the rest": 2}, "shares_of_the_lowest_empty_state_percent": {"Pd 4d": 77, "F 2p": 17, "Ge 4s": 2, "the rest": 5}}, "structure": {"cell": {"a": 4.915, "c": 9.289}, "sites": [["Pd", "2c", "1/3", "2/3", 0.25], ["Ge", "2b", 0, 0, 0], ["F", "12i", 0.0129, 0.3063, 0.6121]], "relaxed_in": "r²SCAN", "starting_structure": "a calculated one from the Alexandria database"}, "ground_state": {"method": "r²SCAN", "program": "our DFT code", "energy_above_hull_meV_per_atom": 10, "magnetic_order": "antiferromagnetic"}, "notes_on_the_results": {"notes": ["The remaining notes are on the crystal's structure and ground state.", "The crystal lies 10 meV per atom above another structure of this formula, one from Alexandria in space group R-3.", "Without a U, the gap in r²SCAN of a compound with moments on an open d shell can be several times too narrow."]}, "run_times": {"this_property": ["Our DFT code, r²SCAN single point with density of states (16 atoms, 108 k-points, 1,014-point k-mesh for the density of states, spin-polarised): 40 s on 16 vCPUs (AMD EPYC)."]}}